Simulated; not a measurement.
{"material": "amorphous SiO₂/largely crystalline HfO₂ with an oxide layer of B, at 10.9×10¹⁴ cations/cm²", "family": "thinner and thicker dipole layers between amorphous silica and largely crystalline hafnia", "design": {"dopant": "B", "codopant": null, "share": 50, "cations": 12}, "added_cations_1e14_per_cm2": {"B": 10.88}, "method": "Learned potentials made this structure. NEP89 quenched the two films, and PET-MAD relaxed them, and then, with every mass set to 25 u, melted the middle of the stack at 5000 K, held it at 3200 K for 4.5 ps, cooled it to 1400 K in 9 ps and then to 100 K, and relaxed it. r²SCAN at 500 eV (PAW, Γ point, dipole correction) then relaxed it for up to 12 steps, towards 0.12 eV/Å. Atoms tagged 0 stayed where the potentials put them, and those tagged 2 moved as one body. The undoped stacks' and crystalline oxides' values were calculated beforehand in the DFT code, with the same PAW files. A threshold shift is the vacuum step of a blank, which is the same stack with a layer of HfO₂, less this stack's. The blank's layer has as many cations as this one. What HSE06 adds to the blank is taken from a blank with eight. No cell was tested for whether bonds still join the silica to the hafnia.", "check_against_measurements": "At this dose the method failed its check. With La, Al and Y, mean shifts from the blank were 0.37 V off, where predicting no shift gives 0.29, though the three came out in the measured order. From the stack with no layer, which wasn't the check's zero, they were 0.20 V off. The measured values were interpolated or scaled from other doses, and the other elements and quantities are unchecked at this one. No measured shift was compared for B.", "limits": "There is no silicon channel, gate metal or fixed charge, and the layer was put at the interface by hand. The potentials have no explicit long-range electrostatics. PET-MAD's energies favour large dipoles more than r²SCAN's do, so it probably exaggerates differences between layers. The slab's free faces can set its gap. The melt's height is fixed by an assumed volume for each oxide, which the added thickness mostly repeats.", "note": "This is one small glass. Its step scatters from glass to glass by 0.6 to 1.2 V, depending on the layer, so only the mean of many is a prediction. A state's shares are as the DFT code divides it among the atoms, and another division would give other shares.", "zero_of_the_shifts": "The blank only adds HfO₂ to HfO₂, which should shift nothing, yet its vacuum step lies 0.41 ± 0.05 V from that of the stack with no layer, for an unknown cause. So the zero of these shifts is unsure by about that much, and those from the blank were mostly more negative than the measured ones. This layer's mean shift is negative from the blank and positive from the stack with no layer, so the calculation doesn't show which way it moves a threshold.", "threshold_shift_of_all_cells_V": {"mean": -0.184, "standard_error": 0.105, "cells": 127, "mean_from_the_stack_with_no_layer": 0.22}, "r2SCAN": {"vacuum_step_hafnia_less_silica_eV": -1.892, "slab_gap_eV": 4.04, "highest_filled_state_shares": {"O": 0.93, "Si": 0.0, "Hf": 0.03, "B": 0.04}, "lowest_empty_state_shares": {"O": 0.39, "Si": 0.0, "Hf": 0.6, "B": 0.01}, "threshold_shift_V": 0.175, "largest_force_left_eV_per_angstrom": 0.105, "dopants": {"B": {"effective_coordination_number": 2.95, "oxygen_bond_angstrom": 1.371, "share_of_its_oxygens_on_Si": 0.11, "share_of_its_oxygens_on_Hf": 0.61}}, "Si_O_Si_bridges": 46, "oxygens_on_one_Si": 4, "O_O_bonds": 0}, "structure_from_the_learned_potentials": {"cell_angstrom": [10.5, 10.5, 30.0], "elements": "O O Si O O O O O O Si Si Si Si O O Si O Si O O O Si Si O O Si O O Si O O O O Si O Si Si O O Si O O O O O O O O Si O O O Si O O O O Si Si Si Si O Si Si O O O O O Si O O Hf O O Hf O Hf Hf O O O Hf Hf O O Hf O Hf O Hf O O O Hf O Hf O O O O O Hf O O O O O O O O O O O O O O O O Hf O O Hf Hf O O O Hf O O Hf Hf O O O Hf O O Hf Hf O Hf Hf Hf O O B O O O O B O B B B O B O O O B B B O B O B B O O O O O", "tags": "110010010100100011101110111010101001111001101001011001010110000100111010212121212121211122222212111112212222111211112111111211222211222212212122111111111111111111111111111111", "positions_angstrom": [[0.546, 2.433, 12.67], [4.371, 8.464, 10.074], [0.344, 5.976, 6.39], [9.718, 9.804, 5.578], [6.598, 2.88, 10.548], [4.152, 6.838, 8.076], [7.251, 0.693, 5.462], [10.391, 4.614, 11.443], [0.529, 8.757, 7.697], [6.863, 10.056, 11.523], [0.458, 9.596, 9.069], [3.5, 6.407, 6.649], [5.381, 5.601, 12.283], [6.832, 5.11, 6.94], [0.654, 3.058, 8.121], [5.507, 4.121, 6.808], [6.856, 10.306, 9.935], [9.456, 8.634, 11.361], [7.442, 5.125, 9.279], [6.113, 8.684, 8.082], [1.918, 2.323, 10.404], [6.108, 4.167, 9.662], [10.205, 5.946, 12.324], [4.323, 5.068, 6.193], [0.17, 9.227, 12.287], [1.685, 9.468, 11.739], [4.405, 4.874, 13.353], [5.189, 3.599, 8.316], [0.648, 2.095, 9.407], [5.562, 2.706, 5.936], [9.135, 5.713, 13.504], [8.28, 10.356, 7.666], [7.328, 0.909, 12.215], [6.818, 10.139, 8.349], [4.544, 0.043, 5.546], [1.984, 2.008, 12.024], [4.394, 3.28, 13.702], [5.393, 9.679, 12.086], [9.584, 9.253, 9.868], [5.759, 1.071, 6.099], [3.595, 9.379, 7.697], [5.021, 7.145, 12.29], [8.441, 3.141, 12.461], [9.48, 6.137, 7.319], [3.229, 2.662, 12.765], [8.721, 3.647, 7.67], [3.735, 7.748, 5.687], [1.642, 9.248, 10.121], [0.486, 8.895, 6.063], [9.828, 2.312, 10.337], [9.687, 7.048, 11.272], [1.92, 6.02, 6.867], [4.563, 8.34, 8.501], [7.968, 8.925, 11.911], [1.916, 9.595, 5.618], [5.241, 5.028, 10.753], [0.292, 7.362, 5.493], [4.397, 8.466, 11.681], [7.008, 2.476, 12.079], [8.717, 0.44, 6.194], [3.476, 9.358, 6.068], [0.119, 4.393, 5.911], [10.071, 3.192, 6.905], [9.881, 3.114, 11.757], [9.642, 1.796, 6.193], [0.574, 0.648, 8.693], [2.896, 8.548, 12.276], [2.149, 0.428, 12.181], [5.846, 2.778, 13.154], [8.234, 5.179, 7.807], [8.367, 7.041, 19.278], [5.866, 0.78, 7.696], [6.641, 5.891, 23.011], [9.99, 3.265, 20.461], [4.892, 7.004, 22.72], [3.296, 2.885, 17.059], [6.64, 4.518, 24.483], [4.759, 1.169, 20.212], [1.393, 3.227, 24.111], [6.624, 5.826, 20.843], [3.143, 4.518, 24.482], [6.568, 8.254, 20.71], [8.392, 8.478, 24.107], [1.325, 9.94, 20.33], [1.394, 9.733, 22.524], [6.703, 4.917, 17.05], [8.176, 0.749, 17.134], [10.068, 0.515, 20.913], [3.141, 5.891, 23.008], [3.141, 9.768, 24.483], [10.142, 0.644, 23.007], [10.142, 4.521, 24.484], [3.142, 2.077, 24.538], [6.642, 7.327, 24.536], [0.952, 6.829, 19.564], [1.393, 4.482, 22.527], [8.54, 4.93, 20.194], [10.348, 8.494, 20.296], [2.592, 6.772, 18.09], [9.374, 10.225, 16.001], [2.669, 4.723, 16.999], [8.39, 4.482, 22.528], [8.392, 3.227, 24.11], [10.181, 5.899, 20.95], [10.142, 2.079, 24.535], [3.141, 7.327, 24.533], [4.892, 1.756, 22.72], [10.142, 7.33, 24.535], [1.875, 2.577, 18.722], [1.064, 6.438, 13.057], [7.613, 2.703, 16.837], [8.39, 9.732, 22.523], [7.266, 3.33, 20.164], [4.954, 6.803, 19.588], [1.977, 10.09, 18.484], [4.694, 1.567, 18.104], [8.391, 7.007, 22.719], [2.926, 5.366, 20.761], [6.654, 0.837, 20.886], [3.332, 8.688, 18.292], [4.596, 6.091, 16.92], [8.155, 10.335, 19.013], [8.561, 1.763, 20.201], [6.641, 0.642, 23.01], [2.378, 8.198, 20.117], [10.327, 7.173, 17.934], [10.141, 9.77, 24.476], [1.393, 8.478, 24.107], [4.891, 9.729, 22.526], [1.393, 1.759, 22.72], [8.397, 8.96, 20.424], [1.682, 3.671, 20.468], [4.893, 4.48, 22.525], [6.643, 2.077, 24.536], [6.642, 9.768, 24.482], [4.892, 8.475, 24.109], [4.84, 4.209, 18.325], [8.392, 1.758, 22.719], [3.141, 0.642, 23.011], [0.136, 3.383, 17.807], [1.391, 7.007, 22.718], [4.799, 4.761, 20.299], [10.141, 5.893, 23.011], [4.893, 3.226, 24.109], [0.914, 4.84, 19.034], [6.922, 5.485, 12.774], [5.416, 5.102, 17.394], [8.71, 4.411, 18.18], [9.489, 1.796, 18.332], [6.265, 0.154, 16.886], [4.186, 2.918, 15.273], [6.04, 7.103, 20.31], [10.263, 4.292, 16.061], [1.502, 6.025, 14.286], [7.657, 3.954, 17.336], [8.975, 7.173, 18.014], [1.555, 4.654, 14.523], [5.323, 0.343, 17.796], [4.948, 9.916, 18.78], [3.073, 0.453, 20.914], [7.446, 6.668, 14.804], [7.81, 5.97, 13.686], [8.33, 7.358, 15.596], [0.924, 3.92, 15.476], [1.939, 6.915, 15.224], [1.961, 8.245, 15.629], [1.441, 2.743, 16.107], [3.25, 5.896, 17.283], [10.062, 9.138, 15.505], [3.05, 8.675, 16.33], [0.922, 9.133, 15.453], [3.831, 2.964, 20.462], [8.134, 7.358, 16.954], [9.353, 8.06, 15.028]]}, "structure_after_r2SCAN": {"cell_angstrom": [10.5, 10.5, 30.0], "elements": "O O Si O O O O O O Si Si Si Si O O Si O Si O O O Si Si O O Si O O Si O O O O Si O Si Si O O Si O O O O O O O O Si O O O Si O O O O Si Si Si Si O Si Si O O O O O Si O O Hf O O Hf O Hf Hf O O O Hf Hf O O Hf O Hf O Hf O O O Hf O Hf O O O O O Hf O O O O O O O O O O O O O O O O Hf O O Hf Hf O O O Hf O O Hf Hf O O O Hf O O Hf Hf O Hf Hf Hf O O B O O O O B O B B B O B O O O B B B O B O B B O O O O O", "tags": "110010010100100011101110111010101001111001101001011001010110000100111010212121212121211122222212111112212222111211112111111211222211222212212122111111111111111111111111111111", "positions_angstrom": [[0.606, 2.511, 12.636], [4.369, 8.493, 10.072], [0.344, 5.976, 6.39], [9.718, 9.804, 5.578], [6.644, 2.889, 10.51], [4.152, 6.838, 8.076], [7.251, 0.693, 5.462], [10.409, 4.602, 11.273], [0.529, 8.757, 7.697], [6.891, 10.055, 11.516], [0.458, 9.596, 9.069], [3.5, 6.407, 6.649], [5.406, 5.62, 12.181], [6.832, 5.11, 6.94], [0.654, 3.058, 8.121], [5.507, 4.121, 6.808], [6.859, 10.308, 9.933], [9.457, 8.632, 11.309], [7.45, 5.138, 9.275], [6.113, 8.684, 8.082], [1.942, 2.335, 10.354], [6.122, 4.167, 9.631], [10.24, 5.954, 12.12], [4.323, 5.068, 6.193], [0.169, 9.19, 12.258], [1.685, 9.464, 11.723], [4.474, 4.878, 13.275], [5.189, 3.599, 8.316], [0.659, 2.087, 9.389], [5.562, 2.706, 5.936], [9.187, 5.732, 13.313], [8.28, 10.356, 7.666], [7.391, 0.908, 12.186], [6.818, 10.139, 8.349], [4.544, 0.043, 5.546], [2.013, 2.027, 11.963], [4.457, 3.283, 13.576], [5.424, 9.694, 12.094], [9.569, 9.316, 9.852], [5.759, 1.071, 6.099], [3.595, 9.379, 7.697], [5.031, 7.157, 12.248], [8.496, 3.143, 12.432], [9.48, 6.137, 7.319], [3.31, 2.651, 12.635], [8.721, 3.647, 7.67], [3.735, 7.748, 5.687], [1.638, 9.217, 10.112], [0.486, 8.895, 6.063], [9.845, 2.252, 10.335], [9.686, 7.057, 11.093], [1.92, 6.02, 6.867], [4.563, 8.34, 8.501], [7.981, 8.907, 11.897], [1.916, 9.595, 5.618], [5.208, 5.027, 10.676], [0.292, 7.362, 5.493], [4.416, 8.497, 11.675], [7.076, 2.476, 12.026], [8.717, 0.44, 6.194], [3.476, 9.358, 6.068], [0.119, 4.393, 5.911], [10.071, 3.192, 6.905], [9.921, 3.123, 11.704], [9.642, 1.796, 6.193], [0.574, 0.648, 8.693], [2.924, 8.601, 12.289], [2.094, 0.445, 12.141], [5.917, 2.774, 13.097], [8.234, 5.179, 7.807], [8.336, 7.117, 18.95], [5.866, 0.78, 7.696], [6.6, 5.962, 22.648], [9.929, 3.34, 20.121], [4.852, 7.075, 22.357], [3.263, 2.913, 16.842], [6.599, 4.589, 24.12], [4.734, 1.241, 19.896], [1.353, 3.298, 23.748], [6.575, 5.914, 20.473], [3.102, 4.589, 24.119], [6.559, 8.335, 20.381], [8.352, 8.548, 23.744], [1.314, 10.012, 19.943], [1.354, 9.804, 22.162], [6.659, 4.925, 16.621], [8.202, 0.808, 16.741], [10.024, 0.573, 20.552], [3.1, 5.962, 22.646], [3.101, 9.839, 24.12], [10.102, 0.715, 22.644], [10.101, 4.592, 24.121], [3.102, 2.148, 24.175], [6.602, 7.398, 24.173], [0.952, 6.894, 19.232], [1.353, 4.553, 22.165], [8.501, 4.997, 19.826], [10.335, 8.567, 19.913], [2.569, 6.837, 17.751], [9.447, 10.29, 15.652], [2.635, 4.749, 16.744], [8.35, 4.553, 22.166], [8.352, 3.298, 23.748], [10.15, 5.968, 20.595], [10.102, 2.15, 24.172], [3.101, 7.398, 24.171], [4.852, 1.827, 22.358], [10.102, 7.401, 24.172], [1.784, 2.597, 18.445], [1.117, 6.474, 12.796], [7.692, 2.767, 16.389], [8.35, 9.803, 22.16], [7.226, 3.408, 19.796], [4.93, 6.932, 19.215], [2.047, 10.139, 18.136], [4.707, 1.636, 17.819], [8.351, 7.078, 22.357], [2.874, 5.46, 20.394], [6.639, 0.904, 20.536], [3.406, 8.712, 17.996], [4.55, 6.121, 16.542], [8.141, 10.402, 18.64], [8.524, 1.832, 19.834], [6.601, 0.712, 22.648], [2.376, 8.28, 19.8], [10.304, 7.214, 17.612], [10.101, 9.841, 24.114], [1.353, 8.548, 23.744], [4.851, 9.8, 22.163], [1.353, 1.83, 22.358], [8.385, 9.046, 20.064], [1.617, 3.75, 20.125], [4.852, 4.551, 22.163], [6.602, 2.148, 24.174], [6.602, 9.839, 24.119], [4.852, 8.546, 23.747], [4.84, 4.286, 17.984], [8.351, 1.829, 22.357], [3.101, 0.712, 22.649], [0.092, 3.452, 17.455], [1.351, 7.078, 22.356], [4.75, 4.855, 19.932], [10.1, 5.964, 22.649], [4.852, 3.297, 23.746], [0.859, 4.899, 18.694], [6.974, 5.484, 12.564], [5.386, 5.14, 16.999], [8.664, 4.483, 17.804], [9.46, 1.858, 17.987], [6.281, 0.252, 16.581], [4.222, 2.921, 15.132], [6.021, 7.2, 19.949], [10.282, 4.352, 15.7], [1.595, 6.078, 14.014], [7.653, 4.007, 16.917], [8.957, 7.25, 17.692], [1.653, 4.715, 14.259], [5.345, 0.418, 17.499], [4.98, 9.992, 18.481], [3.029, 0.552, 20.567], [7.473, 6.791, 14.498], [7.86, 6.009, 13.45], [8.365, 7.46, 15.293], [0.966, 3.97, 15.162], [2.057, 6.974, 14.935], [2.069, 8.304, 15.346], [1.442, 2.79, 15.813], [3.212, 5.941, 16.943], [10.151, 9.188, 15.207], [3.17, 8.738, 16.032], [1.014, 9.18, 15.2], [3.807, 3.055, 20.095], [8.114, 7.478, 16.644], [9.439, 8.1, 14.762]]}, "run_times": ["melt and quench of 2 cells with the learned potential PET-MAD, 64 runs (174 atoms): 2,327 to 4,877 s each on 4 vCPUs (AMD EPYC, Intel Xeon).", "r²SCAN relaxation, 128 runs (174 atoms): 106 to 581 s each on 16 vCPUs (AMD EPYC, Intel Xeon).", "HSE06 single point, 4 runs (174 atoms): 406 to 969 s each on 16 vCPUs (AMD EPYC, Intel Xeon)."]}